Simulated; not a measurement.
{"property": "binding energies and charge levels of a defect pair", "host": "rutile GeO₂", "formula": "GeO2", "space_group": "P4_2/mnm", "defect": "As on a site of Ge next to N on a site of O", "symbol": "As_Ge–N_O", "method": "The defects' values and the gaps are calculated by DFT, and not measured. The main ones are the hybrid HSE06's, with PBE0's and r²SCAN's beside them where those were obtained. The program is the DFT code, a plane-wave PAW code, at 420 eV, with one mean-value k-point in each supercell. In every functional the cell is held at r²SCAN's lattice, and the host's sites and the distances between them are r²SCAN's. At each charge r²SCAN relaxed many starts in the small cell (sites, bonds made or broken, spins and random moves), and the best of those in the main cell. HSE06 then relaxed the best few at the charges that might be stable, with further starts where a carrier might settle on one atom. PBE0, whose gap is wider, relaxed HSE06's lowest states again. Charged cells have Kumagai and Oba's correction (Phys. Rev. B 89, 195205), by our own code, with the static permittivity. Band edges are the perfect crystal's in the same functional, a hybrid's from a coarse mesh plus r²SCAN's change to a fine one, and they aren't shifted to the measured gap. As a check of the size, r²SCAN's lowest structures were relaxed again in the large cell. There is no spin–orbit coupling, dispersion term or vibrational energy. Each run's spin is collinear and fixed. Open shells with no net spin were tried only on dangling bonds in a covalent crystal, or where some moments had turned over by themselves. Holes on separate anions were mostly tried only with parallel spins, so their net spin is undecided.", "known_error": "Against 60 measured levels of pairs, most of them in Si and none a deep one in an oxide, this method's HSE06 missed by 0.09 eV on average and by at most 0.42, so close levels or spins may be in the wrong order, and 14 of the 60 came out metastable or at or beyond a band's edge. Against 18 measured binding energies HSE06 missed by 0.21 eV on average and by at most 0.74, nearly always binding too strongly. Other functionals' values weren't checked against measurements. Levels in wide-gap oxides and nitrides are probably less sure, since they move with the share of exact exchange. The large cell moved about 95% of r²SCAN's levels and bindings by 0.09 eV or less, though it tends to move a layered host's further. Searching 61 defects again, with three times the random moves, found a lower state in HSE06 for 5 of them, by 0.2 to 0.5 eV, and at 7 of 183 stable charges.", "definitions": "The two parts are nearest neighbours of their kinds of site, except where an atom has left its site and joins them, and an interstitial lies beside its partner or on an atom beside it. A binding energy is the separate parts' energy less the pair's, so it's positive where they attract. At a fixed charge the parts share it in the cheapest way that their counted states allow, which may leave a hole (h⁺) or an electron (e⁻) to the crystal. At a given Fermi level each has its own stable charge, and electrons come and go at that level. A neutral defect is the lowest of its neutral state and its charged ones with their carriers given to the crystal, at the band's edge or self-trapped. Each charge has the lowest sites, shape and spin that were found for it, so a level may join states on unlike sites. Levels are thermodynamic. Stable charges, structures and unlabelled values are HSE06's. A level at or just beyond an edge is of a localised state, and may lie inside the real gap, above all where HSE06's is too narrow. Another functional's values are for the same charges, from its own valence band, and may lie outside its own gap. They're left out where no such state was obtained in it, or its lowest isn't counted. A state isn't counted if a carrier has over 30% of its weight spread on the far half of the atoms, so shallow, hydrogen-like levels are missing, and such a donor or acceptor shows as charged across the gap. Nor is one in which the host breaks down at an extreme charge, by joining its anions with more holes than the parts bring or by further atoms leaving their sites, though most that have a milder charge's shape do count, as do most pairs with v_O at +2. Such states weren't searched in full. A state's energy is its cell's less the perfect cell's, with its electrons exchanged at the valence band's top and no reservoir for its atoms. Its nearest atoms are in Å from its middle. An atom's moment is the spin in its share of the cell, which can be a neighbour's dangling bond's. A small v is a vacancy.", "notes_with_values_in_HSE06_unless_they_name_another_method": ["Some of these results are doubtful; see the notes after them."], "band_gap_eV": {"HSE06": 3.74, "PBE0": 4.47, "r2SCAN": 2.52}, "binding_energies": {"at_fixed_charge": [{"reaction": "As_Ge(+1) + N_O(+5) → As_Ge–N_O(+6)", "doubt": "Undecided, since in HSE06 it would move by -0.6 eV with the rearranged states that aren't counted.", "binding_eV": {"HSE06": -0.76, "PBE0": -0.77, "r2SCAN": -0.64, "r2SCAN_in_the_large_cell": -0.33}}, {"reaction": "As_Ge(+1) + N_O(+3) → As_Ge–N_O(+4)", "doubt": "Undecided, since in HSE06 it would move by -0.7 eV with the rearranged states that aren't counted.", "binding_eV": {"HSE06": -0.25, "PBE0": -0.25}}, {"reaction": "As_Ge(+1) + N_O(0) → As_Ge–N_O(+1)", "binding_eV": {"HSE06": 0.18, "PBE0": 0.18, "r2SCAN": 0.2, "r2SCAN_in_the_large_cell": 0.2}}, {"reaction": "As_Ge(+1) + N_O(-1) → As_Ge–N_O(0)", "binding_eV": {"HSE06": 0.88, "PBE0": 0.88, "r2SCAN": 0.89, "r2SCAN_in_the_large_cell": 0.88}}], "by_fermi_level_in_HSE06": [{"fermi_level": "the valence band's top", "reaction": "As_Ge(+1) + N_O(+5) → As_Ge–N_O(+6)", "doubt": "Undecided, since in HSE06 it would move by -0.6 eV with the rearranged states that aren't counted.", "binding_eV": {"HSE06": -0.76}}, {"fermi_level": "mid-gap", "reaction": "As_Ge(+1) + N_O(0) + e⁻ → As_Ge–N_O(0)", "binding_eV": {"HSE06": 0.51}}, {"fermi_level": "the conduction band's bottom", "reaction": "As_Ge(-1) + N_O(-1) → As_Ge–N_O(0) + 2 e⁻", "binding_eV": {"HSE06": 0.62}}], "between_neutral_defects_in_HSE06": {"binding_eV": {"HSE06": 2.38}, "with_their_carriers_in_the_crystal": ["As_Ge(+1)"]}, "further_apart_in_r2SCAN": {"charge": 0, "about": "Some pairings beyond nearest neighbours, on the nearest pair's kinds of site, each relaxed once at its spin, with no search. A negative energy means that it's bound more strongly.", "pairings": [{"sites_apart_Å": 3.35, "energy_above_the_nearest_pair_eV": {"r2SCAN": 0.59}}, {"sites_apart_Å": 3.45, "energy_above_the_nearest_pair_eV": {"r2SCAN": 0.54}}, {"sites_apart_Å": 3.93, "energy_above_the_nearest_pair_eV": {"r2SCAN": 0.62}}, {"sites_apart_Å": 4.33, "energy_above_the_nearest_pair_eV": {"r2SCAN": 0.5}}, {"sites_apart_Å": 4.41, "energy_above_the_nearest_pair_eV": {"r2SCAN": 0.57}}]}}, "stable_charges_in_HSE06": [6, 4, 1, 0], "charge_transition_levels": [{"transition": "(+6/+4)", "above_valence_band_eV": {"HSE06": 0.08, "PBE0": 0.47, "r2SCAN": -0.84, "r2SCAN_in_the_large_cell": -0.64}, "below_conduction_band_in_HSE06_eV": 3.66}, {"transition": "(+4/+1)", "above_valence_band_eV": {"HSE06": 0.23, "PBE0": 0.62, "r2SCAN": -0.83, "r2SCAN_in_the_large_cell": -0.77}, "below_conduction_band_in_HSE06_eV": 3.51}, {"transition": "(+1/0)", "above_valence_band_eV": {"HSE06": 1.54, "PBE0": 1.93, "r2SCAN": 0.72, "r2SCAN_in_the_large_cell": 0.72}, "below_conduction_band_in_HSE06_eV": 2.2}], "levels_of_metastable_charges_between": [{"transition": "(+6/+5)", "above_valence_band_eV": {"HSE06": 0.15, "r2SCAN": -0.74}, "below_conduction_band_in_HSE06_eV": 3.59}, {"transition": "(+5/+4)", "above_valence_band_eV": {"HSE06": 0.01, "r2SCAN": -0.93}, "below_conduction_band_in_HSE06_eV": 3.73}, {"transition": "(+4/+3)", "above_valence_band_eV": {"HSE06": 0.7, "r2SCAN": -0.41}, "below_conduction_band_in_HSE06_eV": 3.04}, {"transition": "(+3/+2)", "above_valence_band_eV": {"HSE06": 0.41}, "below_conduction_band_in_HSE06_eV": 3.33}], "parts_alone": {"As_Ge": {"stable_charges_in_HSE06": [1, -1], "charge_transition_levels": [{"transition": "(+1/-1)", "above_valence_band_eV": {"HSE06": 3.61, "PBE0": 4.0, "r2SCAN": 2.68, "r2SCAN_in_the_large_cell": 2.64}, "below_conduction_band_in_HSE06_eV": 0.13}], "levels_of_metastable_charges_between": [{"transition": "(0/-1)", "above_valence_band_eV": {"HSE06": 3.42, "PBE0": 3.81, "r2SCAN": 2.59}, "below_conduction_band_in_HSE06_eV": 0.32}]}, "N_O": {"stable_charges_in_HSE06": [5, 4, 0, -1], "charge_transition_levels": [{"transition": "(+5/+4)", "above_valence_band_eV": {"HSE06": 0.22, "PBE0": 0.61, "r2SCAN": -0.86, "r2SCAN_in_the_large_cell": -0.71}, "below_conduction_band_in_HSE06_eV": 3.52}, {"transition": "(+4/0)", "above_valence_band_eV": {"HSE06": 0.39, "PBE0": 0.78, "r2SCAN": -0.62, "r2SCAN_in_the_large_cell": -0.59}, "below_conduction_band_in_HSE06_eV": 3.35}, {"transition": "(0/-1)", "above_valence_band_eV": {"HSE06": 2.24, "PBE0": 2.63, "r2SCAN": 1.41, "r2SCAN_in_the_large_cell": 1.4}, "below_conduction_band_in_HSE06_eV": 1.5}], "levels_of_metastable_charges_between": [{"transition": "(+4/+3)", "above_valence_band_eV": {"HSE06": 0.45, "PBE0": 0.85}, "below_conduction_band_in_HSE06_eV": 3.29}, {"transition": "(+3/+2)", "above_valence_band_eV": {"HSE06": 0.54, "PBE0": 0.93}, "below_conduction_band_in_HSE06_eV": 3.2}, {"transition": "(+2/+1)", "above_valence_band_eV": {"HSE06": 0.6, "PBE0": 1.0}, "below_conduction_band_in_HSE06_eV": 3.14}]}}, "states": [{"method": "HSE06", "charge": 6, "stable_for_fermi_levels_eV": [0.0, 0.08], "net_spin_μB": 0, "structure": "One As lies between the sites, with 6 O at 1.71 to 2.03 Å. One N lies between the sites, with 2 O at 1.23 to 1.26 Å. A 3-fold site of O is empty, 3.26 Å from the As and 1.75 Å from the N. A 6-fold site of Ge is empty, 1.92 Å from the As and 1.13 Å from the N. The two empty sites are 1.88 Å apart. Those two atoms are 3.04 Å apart.", "energy_eV": {"HSE06": -377.48}, "of_which_Kumagai_Oba_correction_eV": 4.804, "nearest_atoms": ["As -0.28 1.93 0.33", "N -0.11 -1.10 0.46", "O -1.34 -1.25 0.46", "O 0.41 -0.95 1.60", "O 1.27 1.23 0.31", "O -1.64 3.06 0.30", "O -1.06 1.08 1.69", "O -1.02 1.02 -1.03", "O 0.49 3.30 1.55", "O 0.50 3.32 -0.94", "Ge -0.32 0.18 -2.66", "Ge 2.15 -2.36 -1.10", "O 1.17 -3.07 0.31", "O -1.49 -1.24 -2.45", "O 2.75 -1.30 -2.48", "O 1.14 1.30 -2.48", "O 1.09 -3.00 -2.48", "O 2.78 -1.32 0.31"], "next_state_found": {"method": "HSE06", "higher_by_eV": {"HSE06": 0.27}, "net_spin_μB": 0, "structure": "One As lies between the sites, with 6 O at 1.70 to 2.06 Å. One N lies between the sites, with 2 O at 1.19 to 1.30 Å and 1 Ge at 2.20 Å. One O lies between the sites, with 1 N at 1.19 Å, 5 O at 2.11 to 2.57 Å and 1 Ge at 2.34 Å. A 3-fold site of O is empty, 3.24 Å from the As, 2.53 Å from the N and 1.59 Å from the O. A 6-fold site of Ge is empty, 1.90 Å from the As, 1.48 Å from the N and 1.41 Å from the O. A 3-fold site of O is empty, 3.49 Å from the As, 1.08 Å from the N and 1.10 Å from the O."}}, {"method": "HSE06", "charge": 5, "stable_for_fermi_levels_eV": null, "net_spin_μB": 1, "structure": "One As lies between the sites, with 4 O at 1.67 to 1.83 Å and 1 N at 1.98 Å. One N lies 0.83 Å from a 6-fold site of Ge, with 2 O at 1.29 to 1.33 Å and 1 As at 1.98 Å. A 3-fold site of O is empty, 2.71 Å from the As and 1.88 Å from the N. Those two atoms are 1.98 Å apart. Its largest moments, in μB, are 0.51 on N and 0.25 on O.", "energy_eV": {"HSE06": -377.326}, "of_which_Kumagai_Oba_correction_eV": 3.428}, {"method": "HSE06", "charge": 4, "stable_for_fermi_levels_eV": [0.08, 0.23], "net_spin_μB": 0, "structure": "One As lies between the sites, with 4 O at 1.69 to 1.92 Å and 1 N at 1.87 Å. One N lies 0.84 Å from a 6-fold site of Ge, with 2 O at 1.39 to 1.43 Å and 1 As at 1.87 Å. A 3-fold site of O is empty, 2.61 Å from the As and 1.72 Å from the N. Those two atoms are 1.87 Å apart.", "energy_eV": {"HSE06": -377.316}, "of_which_Kumagai_Oba_correction_eV": 2.214, "nearest_atoms": ["As -0.49 1.23 -0.46", "N -0.14 -0.60 -0.54", "O 0.45 -0.76 -1.78", "O -1.47 -1.13 -0.52", "O 1.15 1.63 -0.44", "O -1.14 1.07 1.12", "O -1.18 1.16 -2.03", "O -1.36 2.94 -0.42", "Ge -0.31 0.32 2.64", "Ge 2.12 -2.14 0.99", "O 2.74 -1.08 2.37", "O -1.47 -1.10 2.41", "O 1.08 -2.77 2.38", "O 2.75 -1.11 -0.41", "O 1.10 1.51 2.38", "O 1.15 -2.88 -0.41"]}, {"method": "HSE06", "charge": 3, "stable_for_fermi_levels_eV": null, "net_spin_μB": 1, "structure": "One O lies between the sites, with 1 N at 1.33 Å, 1 Ge at 1.87 Å and 1 O at 2.42 Å. One N lies 0.33 Å from a 3-fold site of O, with 1 O at 1.33 Å, 1 As at 1.94 Å and 1 Ge at 1.98 Å. One As lies on a 6-fold site of Ge, with 5 O at 1.79 to 1.84 Å and 1 N at 1.94 Å. A 3-fold site of O is empty, 1.29 Å from the O, 2.58 Å from the N and 4.00 Å from the As. Its largest moments, in μB, are 0.69 on N and 0.20 on O.", "energy_eV": {"HSE06": -376.615}, "of_which_Kumagai_Oba_correction_eV": 1.282}, {"method": "HSE06", "charge": 2, "stable_for_fermi_levels_eV": null, "net_spin_μB": 0, "structure": "One As lies on a 6-fold site of Ge, with 5 O at 1.74 to 1.87 Å and 1 N at 1.86 Å. One N lies 0.33 Å from a 3-fold site of O, with 1 O at 1.55 Å, 1 As at 1.86 Å and 2 Ge at 1.98 to 2.07 Å. Those two atoms are 1.86 Å apart. Of the host's other atoms, these have drawn apart: O–Ge from 1.88 to 2.80 Å.", "energy_eV": {"HSE06": -376.205}, "of_which_Kumagai_Oba_correction_eV": 0.605}, {"method": "HSE06", "charge": 1, "stable_for_fermi_levels_eV": [0.23, 1.54], "net_spin_μB": 1, "structure": "One As lies on a 6-fold site of Ge, with 5 O at 1.81 to 1.86 Å and 1 N at 1.88 Å. One N lies on a 3-fold site of O, with 1 As at 1.88 Å, 2 Ge at 1.93 to 1.97 Å and 1 O at 2.43 Å. Those two atoms are 1.88 Å apart. Its largest moments, in μB, are 0.89 on N.", "energy_eV": {"HSE06": -376.638}, "of_which_Kumagai_Oba_correction_eV": 0.165, "nearest_atoms": ["As -0.44 0.44 -0.71", "N 0.44 -0.44 0.71", "O -1.26 1.26 -2.09", "O 0.41 -0.41 -2.10", "O -1.28 1.28 0.69", "O -1.73 -0.90 -0.69", "O 0.90 1.73 -0.69", "Ge -0.43 0.43 2.21", "Ge 1.83 -1.83 0.74"]}, {"method": "HSE06", "charge": 0, "stable_for_fermi_levels_eV": [1.54, 3.74], "net_spin_μB": 0, "structure": "One N lies on a 3-fold site of O, with 1 As at 1.78 Å and 2 Ge at 1.84 to 1.86 Å. One As lies on a 6-fold site of Ge, with 1 N at 1.78 Å and 5 O at 1.85 to 1.90 Å. Those two atoms are 1.78 Å apart.", "energy_eV": {"HSE06": -375.101}, "of_which_Kumagai_Oba_correction_eV": 0, "nearest_atoms": ["N 0.40 -0.40 -0.68", "As -0.40 0.40 0.68", "Ge -0.40 0.40 -2.13", "O 0.41 -0.41 2.13", "O -1.31 1.31 -0.66", "Ge 1.72 -1.72 -0.70", "O -1.26 1.26 2.10", "O 0.88 1.80 0.74", "O -1.80 -0.88 0.74"], "next_state_found": {"method": "HSE06", "higher_by_eV": {"HSE06": 0.06}, "net_spin_μB": 0, "structure": "One N lies on a 3-fold site of O, with 1 As at 1.78 Å and 2 Ge at 1.85 Å. One As lies on a 6-fold site of Ge, with 1 N at 1.78 Å and 5 O at 1.86 to 1.95 Å. Those two atoms are 1.78 Å apart."}}, {"method": "HSE06", "charge": -1, "stable_for_fermi_levels_eV": null, "net_spin_μB": 1, "structure": "One N lies on a 3-fold site of O, with 1 As at 1.77 Å and 2 Ge at 1.83 Å. One As lies on a 6-fold site of Ge, with 1 N at 1.77 Å and 5 O at 1.96 to 2.20 Å. Those two atoms are 1.77 Å apart. Its largest moments, in μB, are 0.32 on As.", "energy_eV": {"HSE06": -370.824}, "of_which_Kumagai_Oba_correction_eV": 0.107}, {"method": "HSE06", "charge": -2, "stable_for_fermi_levels_eV": null, "net_spin_μB": 0, "structure": "One As lies on a 6-fold site of Ge, with 1 N at 1.79 Å and 5 O at 2.07 to 2.30 Å. One N lies on a 3-fold site of O, with 1 As at 1.79 Å and 2 Ge at 1.81 Å. Those two atoms are 1.79 Å apart.", "energy_eV": {"HSE06": -366.752}, "of_which_Kumagai_Oba_correction_eV": 0.494}], "search": {"charges_tried": [-2, -1, 0, 1, 2, 3, 4, 5, 6, 7, 8], "r2SCAN_relaxations_in_the_small_cell": 639, "r2SCAN_relaxations_in_the_main_cell": 54, "HSE06_relaxations": 23}, "host_crystal": {"lattice": "relaxed in r²SCAN", "primitive_cell_Å": ["0.0000 0.0000 2.8698", "4.4105 0.0000 0.0000", "0.0000 4.4105 0.0000"], "atoms_Å": ["Ge 0.0000 0.0000 0.0000", "Ge 2.2052 2.2052 1.4349", "O 1.3496 1.3496 0.0000", "O 3.0609 3.0609 0.0000", "O 0.8556 3.5549 1.4349", "O 3.5549 0.8556 1.4349"], "static_permittivity_in_r2SCAN_xx_yy_zz": [14.1, 14.1, 10.4], "supercells": {"small": {"atoms": 84, "nearest_image_Å": 9.7}, "main": {"atoms": 144, "nearest_image_Å": 12.3, "matrix": [[3, 0, 2], [-3, 2, 0], [-3, 0, 2]], "k_point": [0.23, -0.23, 0.25]}, "large": {"atoms": 360, "nearest_image_Å": 16.4}}}, "notes_on_the_results": {"notes_with_values_in_HSE06_unless_they_name_another_method": ["As_Ge–N_O(+6) moves, in r²SCAN, by -0.58 eV in the large cell, so its energy isn't converged with the size.", "As_Ge–N_O(+6) has a charge correction of 4.8 eV, so its energy is less sure.", "As_Ge–N_O(+6) fits a point charge poorly, so its correction may be off by 0.3 eV, by a rough estimate.", "As_Ge–N_O(+4) has rearranged so that the N lies 0.84 Å from a site of Ge, so its binding and levels aren't those of a plain pair on nearest sites.", "As_Ge–N_O(+4) fits a point charge poorly, so its correction may be off by 0.2 eV, by a rough estimate.", "As_Ge–N_O(+5) has a state in which atoms of the host have joined or left their sites, which isn't counted, whether the host or a guest holds the further holes. It would lie under the less positive charges for a Fermi level below 0.30 eV.", "As_Ge–N_O(+6) has a state in which atoms of the host have joined or left their sites, which isn't counted, whether the host or a guest holds the further holes. It would lie under the less positive charges for a Fermi level below 0.26 eV. The state that is given lies 0.47 eV above it.", "N_O(+5) is metastable: in r²SCAN the same atoms are 0.96 eV lower as another defect, which isn't counted and wasn't itself searched. There: One Ge lies between the sites, with 4 O at 1.73 to 1.83 Å and 1 N at 2.06 Å. One N lies 0.75 Å from a 6-fold site of Ge, with 2 O at 1.24 Å and 1 Ge at 2.06 Å. A 3-fold site of O is empty, 2.85 Å from the Ge and 1.83 Å from the N. Those two atoms are 2.06 Å apart.", "N_O(+5) moves, in r²SCAN, by -0.27 eV in the large cell, so its energy isn't converged with the size.", "N_O(+5) has a charge correction of 3.3 eV, so its energy is less sure.", "N_O(+5) fits a point charge poorly, so its correction may be off by 0.2 eV, by a rough estimate.", "N_O(+3) has a state in which atoms of the host have joined or left their sites, which isn't counted, whether the host or a guest holds the further holes. It would lie under the less positive charges for a Fermi level below 0.60 eV.", "N_O(+4) has a state in which atoms of the host have joined or left their sites, which isn't counted, whether the host or a guest holds the further holes. It would lie under the less positive charges for a Fermi level below 0.64 eV. The state that is given lies 0.99 eV above it.", "N_O(+5) has a state in which atoms of the host have joined or left their sites, which isn't counted, whether the host or a guest holds the further holes. It would lie under the less positive charges for a Fermi level below 0.58 eV. The state that is given lies 1.11 eV above it."]}, "run_times": ["search of many r²SCAN relaxations, four at a time, in the small cell, 14 runs (84 atoms): 650 to 2,449 s each on 16 vCPUs (AMD EPYC).", "r²SCAN relaxation, in the main cell, 60 runs: 38 to 327 s each on 8 vCPUs (AMD EPYC, Intel Xeon).", "HSE06 band edges, in the primitive cell (6 atoms): 9 s on 32 vCPUs (AMD EPYC).", "r²SCAN band edges, in the primitive cell, 2 runs (6 atoms): 5 to 11 s each on 32 vCPUs (AMD EPYC).", "HSE06 relaxation, in the main cell, 24 runs: 5 to 21 s each on one H100.", "r²SCAN relaxation, in the large cell, 5 runs: 5 to 10 s each on one H100.", "PBE0 relaxation, in the main cell, 5 runs: 5 to 8 s each on one H100.", "PBE0 band edges, in the primitive cell (6 atoms): 12 s on 32 vCPUs (AMD EPYC)."]}